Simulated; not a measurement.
{"material": "amorphous SiO₂/largely crystalline HfO₂ with an oxide layer of 50% La and 50% Sc", "family": "dipole layers between amorphous silica and largely crystalline hafnia", "design": {"dopant": "La", "codopant": "Sc", "share": 50}, "added_cations_1e14_per_cm2": {"La": 3.63, "Sc": 3.63}, "method": "Learned potentials made this structure. NEP89 quenched the two films, and PET-MAD relaxed them, and then, with every mass set to 25 u, melted the middle of the stack at 5000 K, held it at 3200 K for 4.5 ps, cooled it to 1400 K in 9 ps and then to 100 K, and relaxed it. r²SCAN at 500 eV (PAW, Γ point, dipole correction) then relaxed it for up to 12 steps, towards 0.12 eV/Å. Atoms tagged 0 stayed where the potentials put them, and those tagged 2 moved as one body. The undoped stacks' and crystalline oxides' values were calculated beforehand in the DFT code, with the same PAW files. A threshold shift is the vacuum step of a blank, which is the same stack with a layer of HfO₂, less this stack's.", "check_against_measurements": "This method missed its check: for six elements, differences between mean shifts were 0.32 V off, where 0.25 was allowed and predicting no change gives 0.44. That supports a large change's direction, and not its size. The other quantities are unchecked. Measured with Sc alone, in other stacks: −0.05 V for a whole film of its oxide, with fixed charge taken out (Adachi et al., ECS Transactions 11(4), 157, 2007).", "limits": "There is no silicon channel, gate metal or fixed charge, and the layer was put at the interface by hand. The potentials have no explicit long-range electrostatics. PET-MAD's energies favour large dipoles more than r²SCAN's do, so it probably exaggerates differences between layers. The slab's free faces can set its gap. The melt's height is fixed by an assumed volume for each oxide, which the added thickness mostly repeats.", "note": "This is one small glass. Its step scatters from glass to glass by 0.6 to 1.2 V, depending on the layer, so only the mean of many is a prediction. A state's shares are as the DFT code divides it among the atoms, and another division would give other shares.", "zero_of_the_shifts": "The blank only adds HfO₂ to HfO₂, which should shift nothing, yet its vacuum step lies 0.26 ± 0.05 V from that of the stack with no layer, for an unknown cause. So the zero of these shifts is unsure by about that much, and those from the blank were mostly more negative than the measured ones.", "threshold_shift_of_all_cells_V": {"mean": -0.437, "standard_error": 0.065, "cells": 128, "mean_from_the_stack_with_no_layer": -0.172}, "r2SCAN": {"vacuum_step_hafnia_less_silica_eV": -1.302, "slab_gap_eV": 3.837, "highest_filled_state_shares": {"O": 0.92, "Si": 0.01, "Hf": 0.01, "La": 0.03, "Sc": 0.02}, "lowest_empty_state_shares": {"O": 0.32, "Si": 0.01, "Hf": 0.05, "La": 0.04, "Sc": 0.59}, "threshold_shift_V": -0.291, "largest_force_left_eV_per_angstrom": 0.207, "dopants": {"La": {"effective_coordination_number": 5.34, "oxygen_bond_angstrom": 2.406, "share_of_its_oxygens_on_Si": 0.33, "share_of_its_oxygens_on_Hf": 0.56}, "Sc": {"effective_coordination_number": 3.94, "oxygen_bond_angstrom": 2.017, "share_of_its_oxygens_on_Si": 0.0, "share_of_its_oxygens_on_Hf": 0.77}}, "Si_O_Si_bridges": 45, "oxygens_on_one_Si": 6, "O_O_bonds": 0}, "structure_from_the_learned_potentials": {"cell_angstrom": [10.5, 10.5, 29.0], "elements": "O O O Si O O Si O O Si Si Si O O Si Si O Si O Si O Si Si Si O O Si O Si O O O Si Si O O Si O O Si O O Si O O O O O O O O O O Si O Si Si O O Si O O O O O O O O Si O O O O O O O Hf Hf Hf Hf Hf Hf O Hf O Hf O O O O Hf O Hf O O O Hf O O Hf O O O O O O Hf Hf O O O O Hf Hf O O O O O O O O O O Hf O O O O O Hf Hf Hf Hf O Hf O Hf O O O O O Hf La O O O O O O O Sc La O O O La Sc La O Sc O Sc", "tags": "10010000100000111011110111110010001010000100001011110011000110000111010121122221211111121222112222112211111121212121211121222121221122221212122111111111111111111111", "positions_angstrom": [[1.11, 0.06, 12.747], [1.394, 6.51, 7.37], [8.62, 4.161, 5.112], [10.402, 5.643, 10.183], [8.257, 10.079, 8.652], [5.277, 7.773, 5.584], [3.845, 8.242, 6.152], [9.301, 0.424, 6.55], [4.789, 8.356, 10.095], [4.896, 7.31, 8.862], [1.675, 0.043, 8.738], [8.517, 4.153, 8.24], [9.757, 8.275, 7.284], [2.667, 0.768, 7.701], [8.09, 9.963, 10.329], [6.806, 2.202, 11.017], [5.47, 2.533, 11.89], [6.628, 7.547, 6.438], [4.201, 5.909, 9.411], [2.412, 0.192, 11.822], [3.996, 2.124, 9.797], [6.844, 8.344, 12.59], [4.367, 3.67, 6.155], [4.083, 8.095, 11.548], [9.502, 10.222, 11.132], [9.008, 4.837, 9.676], [8.32, 2.421, 13.426], [10.29, 5.726, 11.765], [2.022, 5.938, 5.987], [6.277, 7.185, 8.005], [7.458, 8.625, 11.061], [3.202, 4.806, 6.02], [3.911, 0.792, 6.69], [8.727, 9.536, 7.201], [6.49, 2.78, 9.507], [3.847, 7.892, 7.756], [9.983, 10.302, 12.706], [3.892, 2.138, 5.732], [4.679, 3.568, 7.744], [0.535, 7.675, 8.09], [0.061, 2.708, 6.281], [8.816, 3.684, 14.339], [7.195, 4.681, 5.782], [7.486, 8.92, 6.37], [1.434, 8.998, 8.334], [0.747, 5.16, 5.27], [9.379, 1.164, 13.413], [3.81, 9.864, 5.909], [10.413, 7.106, 9.464], [7.047, 0.634, 10.746], [5.302, 7.712, 12.524], [3.062, 1.639, 12.184], [7.202, 4.192, 7.32], [10.064, 4.243, 5.932], [7.622, 7.217, 13.432], [2.991, 5.529, 10.486], [5.148, 2.332, 8.673], [7.341, 6.294, 5.721], [0.371, 0.977, 8.536], [3.965, 2.681, 11.321], [2.112, 0.072, 10.266], [2.702, 7.331, 5.398], [9.688, 4.899, 7.383], [8.979, 2.593, 8.357], [5.714, 4.137, 5.304], [1.504, 5.159, 9.915], [3.47, 4.221, 11.35], [8.033, 2.839, 11.852], [9.943, 1.676, 7.405], [2.984, 6.89, 11.433], [5.21, 1.019, 7.686], [3.45, 9.472, 12.193], [9.965, 0.846, 23.888], [3.034, 7.102, 19.989], [8.172, 9.547, 18.183], [1.216, 3.239, 21.872], [2.968, 4.656, 22.353], [1.215, 1.993, 23.46], [8.221, 7.238, 23.463], [9.932, 5.676, 18.679], [6.467, 4.657, 22.353], [8.198, 2.958, 19.767], [1.442, 9.284, 18.001], [8.207, 8.236, 19.744], [8.296, 6.802, 18.191], [3.018, 0.348, 18.346], [8.287, 4.276, 18.177], [8.227, 8.487, 21.88], [6.98, 1.974, 14.197], [1.217, 5.766, 22.073], [9.968, 9.902, 22.366], [1.219, 8.488, 21.88], [1.192, 2.908, 19.718], [3.326, 8.114, 15.477], [9.971, 8.534, 23.842], [2.967, 8.536, 23.836], [8.217, 1.991, 23.458], [2.965, 3.289, 23.828], [0.358, 6.323, 15.64], [6.534, 5.598, 18.469], [9.966, 3.287, 23.833], [4.716, 0.518, 22.069], [10.038, 9.631, 20.08], [6.475, 9.615, 20.193], [6.477, 1.829, 19.95], [2.842, 4.333, 20.206], [4.76, 8.261, 19.76], [3.078, 5.602, 18.617], [4.718, 5.77, 22.065], [9.982, 0.2, 16.355], [6.464, 3.288, 23.824], [1.096, 4.256, 18.118], [2.965, 9.904, 22.362], [6.405, 0.361, 18.418], [2.972, 6.094, 23.881], [6.569, 4.374, 20.185], [8.219, 0.514, 22.074], [9.957, 1.85, 19.92], [6.052, 8.274, 15.809], [4.722, 1.599, 18.166], [2.966, 0.848, 23.884], [9.975, 7.111, 20.074], [1.214, 0.516, 22.075], [4.714, 3.244, 21.869], [6.466, 9.905, 22.361], [6.267, 5.257, 16.442], [6.468, 6.094, 23.88], [4.706, 9.574, 18.233], [8.222, 3.239, 21.872], [8.219, 5.767, 22.069], [9.838, 0.387, 18.382], [4.703, 2.89, 19.776], [4.715, 1.994, 23.454], [4.72, 7.24, 23.459], [9.967, 6.092, 23.885], [9.968, 4.654, 22.357], [1.294, 2.989, 15.168], [1.218, 7.239, 23.464], [4.755, 6.854, 18.126], [6.469, 8.536, 23.833], [1.208, 6.754, 18.273], [4.718, 8.492, 21.877], [6.464, 0.847, 23.882], [1.267, 8.263, 19.768], [7.136, 2.979, 16.161], [9.97, 4.386, 20.217], [1.154, 1.485, 18.03], [6.479, 7.106, 19.932], [6.721, 9.686, 13.48], [6.486, 0.501, 16.383], [4.714, 4.338, 18.425], [9.695, 9.045, 13.645], [1.708, 7.678, 16.424], [8.121, 9.378, 15.425], [2.95, 5.722, 16.529], [2.92, 0.434, 16.266], [2.903, 1.818, 19.87], [9.399, 5.955, 13.701], [1.35, 4.614, 16.097], [4.75, 9.98, 14.989], [8.189, 1.64, 18.11], [1.156, 1.225, 15.884], [2.93, 9.639, 20.176], [4.877, 6.779, 16.058]]}, "structure_after_r2SCAN": {"cell_angstrom": [10.5, 10.5, 29.0], "elements": "O O O Si O O Si O O Si Si Si O O Si Si O Si O Si O Si Si Si O O Si O Si O O O Si Si O O Si O O Si O O Si O O O O O O O O O O Si O Si Si O O Si O O O O O O O O Si O O O O O O O Hf Hf Hf Hf Hf Hf O Hf O Hf O O O O Hf O Hf O O O Hf O O Hf O O O O O O Hf Hf O O O O Hf Hf O O O O O O O O O O Hf O O O O O Hf Hf Hf Hf O Hf O Hf O O O O O Hf La O O O O O O O Sc La O O O La Sc La O Sc O Sc", "tags": "10010000100000111011110111110010001010000100001011110011000110000111010121122221211111121222112222112211111121212121211121222121221122221212122111111111111111111111", "positions_angstrom": [[1.147, 0.132, 12.712], [1.394, 6.51, 7.37], [8.62, 4.161, 5.112], [10.405, 5.636, 10.208], [8.257, 10.079, 8.652], [5.277, 7.773, 5.584], [3.845, 8.242, 6.152], [9.301, 0.424, 6.55], [4.787, 8.366, 10.086], [4.896, 7.31, 8.862], [1.675, 0.043, 8.738], [8.517, 4.153, 8.24], [9.757, 8.275, 7.284], [2.667, 0.768, 7.701], [8.087, 9.892, 10.282], [6.841, 2.106, 10.934], [5.537, 2.584, 11.789], [6.628, 7.547, 6.438], [4.209, 5.915, 9.427], [2.471, 0.215, 11.8], [3.986, 2.16, 9.785], [7.03, 8.176, 12.39], [4.367, 3.67, 6.155], [4.136, 8.109, 11.558], [9.516, 10.134, 11.063], [9.007, 4.841, 9.674], [8.292, 2.159, 13.294], [10.307, 5.652, 11.794], [2.022, 5.938, 5.987], [6.277, 7.185, 8.005], [7.496, 8.464, 10.824], [3.202, 4.806, 6.02], [3.911, 0.792, 6.69], [8.727, 9.536, 7.201], [6.532, 2.71, 9.444], [3.847, 7.892, 7.756], [10.056, 10.138, 12.611], [3.892, 2.138, 5.732], [4.679, 3.568, 7.744], [0.535, 7.675, 8.09], [0.061, 2.708, 6.281], [8.829, 3.384, 14.222], [7.195, 4.681, 5.782], [7.486, 8.92, 6.37], [1.434, 8.998, 8.334], [0.747, 5.16, 5.27], [9.298, 0.871, 13.404], [3.81, 9.864, 5.909], [10.432, 7.096, 9.474], [6.98, 0.512, 10.718], [5.394, 7.784, 12.515], [3.154, 1.637, 12.189], [7.202, 4.192, 7.32], [10.064, 4.243, 5.932], [7.709, 6.901, 13.067], [3.011, 5.542, 10.512], [5.148, 2.332, 8.673], [7.341, 6.294, 5.721], [0.371, 0.977, 8.536], [4.007, 2.709, 11.306], [2.147, 0.083, 10.256], [2.702, 7.331, 5.398], [9.688, 4.899, 7.383], [8.979, 2.593, 8.357], [5.714, 4.137, 5.304], [1.528, 5.18, 9.943], [3.491, 4.239, 11.389], [8.15, 2.629, 11.721], [9.943, 1.676, 7.405], [3.053, 6.887, 11.492], [5.21, 1.019, 7.686], [3.504, 9.497, 12.17], [10.498, 0.91, 23.363], [3.578, 7.131, 19.531], [8.676, 9.629, 17.794], [1.749, 3.303, 21.348], [3.501, 4.72, 21.829], [1.748, 2.057, 22.935], [8.754, 7.302, 22.938], [10.446, 5.76, 17.949], [7.0, 4.721, 21.828], [8.728, 3.091, 19.247], [2.143, 9.26, 17.465], [8.738, 8.251, 19.249], [8.778, 6.93, 17.571], [3.545, 0.426, 17.83], [8.734, 4.379, 17.629], [8.76, 8.551, 21.356], [6.836, 1.866, 13.924], [1.75, 5.83, 21.548], [10.501, 9.966, 21.841], [1.752, 8.552, 21.355], [1.711, 2.964, 19.212], [3.708, 8.207, 15.043], [10.504, 8.598, 23.318], [3.5, 8.6, 23.311], [8.75, 2.055, 22.933], [3.498, 3.353, 23.304], [0.467, 6.073, 15.725], [7.043, 5.714, 17.908], [10.499, 3.351, 23.309], [5.249, 0.582, 21.545], [10.614, 9.699, 19.574], [6.978, 9.656, 19.725], [6.998, 1.926, 19.509], [3.434, 4.386, 19.689], [5.25, 8.308, 19.244], [3.601, 5.652, 18.098], [5.252, 5.834, 21.54], [10.536, 0.042, 15.996], [6.997, 3.352, 23.299], [1.726, 4.268, 17.624], [3.498, 9.968, 21.838], [6.929, 0.407, 18.05], [3.505, 6.158, 23.357], [7.058, 4.477, 19.652], [8.752, 0.578, 21.549], [10.462, 1.947, 19.465], [6.434, 8.3, 15.465], [5.319, 1.709, 17.623], [3.499, 0.912, 23.36], [10.486, 7.169, 19.425], [1.748, 0.58, 21.55], [5.247, 3.308, 21.345], [6.999, 9.969, 21.837], [6.758, 5.381, 15.864], [7.001, 6.158, 23.356], [5.22, 9.668, 17.764], [8.756, 3.303, 21.347], [8.752, 5.831, 21.545], [10.31, 0.489, 17.956], [5.236, 2.99, 19.258], [5.248, 2.058, 22.929], [5.253, 7.304, 22.935], [10.5, 6.156, 23.361], [10.501, 4.718, 21.833], [1.5, 2.959, 14.722], [1.752, 7.303, 22.94], [5.22, 6.903, 17.604], [7.002, 8.6, 23.309], [1.816, 6.784, 17.831], [5.251, 8.556, 21.353], [6.997, 0.911, 23.358], [1.826, 8.303, 19.26], [7.075, 2.962, 15.902], [10.498, 4.488, 19.612], [1.632, 1.496, 17.572], [6.995, 7.171, 19.388], [7.195, 9.54, 13.217], [7.046, 0.411, 16.026], [5.271, 4.36, 17.804], [9.991, 8.782, 13.448], [2.15, 7.729, 15.992], [8.557, 9.223, 15.287], [3.401, 5.769, 15.966], [3.444, 0.642, 15.776], [3.456, 1.889, 19.325], [9.371, 5.65, 13.758], [1.836, 4.562, 15.644], [5.268, 10.096, 14.599], [8.672, 1.724, 17.656], [1.577, 1.168, 15.371], [3.454, 9.7, 19.678], [5.281, 6.81, 15.474]]}, "run_times": ["melt and quench of 2 cells with the learned potential PET-MAD, 64 runs (164 atoms): 2,180 to 5,998 s each on 4 vCPUs (AMD EPYC, Intel Xeon).", "r²SCAN relaxation, 128 runs (164 atoms): 141 to 934 s each on 16 vCPUs (AMD EPYC, Intel Xeon).", "HSE06 single point, 4 runs (164 atoms): 595 to 769 s each on 16 vCPUs (AMD EPYC, Intel Xeon)."]}